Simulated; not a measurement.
{"property": "XPS core-level shifts at a defect", "host": "In₀.₅Ga₀.₅As, with In and Ga in alternate (001) planes (the real alloy is mostly random)", "formula": "InGaAs2", "space_group": "P-4m2", "defect": "Y on a site of Ga", "symbol": "Y_Ga(0)", "charge": 0, "series": ["Core-level shifts of the host's atoms around a guest on a site of Ga in In₀.₅Ga₀.₅As, with In and Ga in alternate (001) planes (the real alloy is mostly random)"], "method": "Every value is calculated by DFT, and not measured, in the plane-wave PAW program VASP 6.6.1. The cell has 216 sites, on a lattice from r²SCAN in our DFT code, with one mean-value k-point, a cutoff of 410 eV, a finer grid for the density than usual and the PAW files As_GW, Ga_GW, In and Y_sv. The Ga that gets a hole has Ga_d_GW instead, whose d shell is in the valence, both with the hole and without, but not in the relaxation or the table of atoms. The start is the lowest state of this charge in an earlier search of many sites, shapes and spins, in r²SCAN and HSE06. Its relaxation is in the meta-GGA r²SCAN, as a closed shell. That state's bonds, charges and core levels are used to choose at most three atoms, within 5.5 Å of the defect. On that structure, r²SCAN, the screened hybrid HSE06 and the GGA PBEsol give each one's binding energy as the difference of two total energies (ΔSCF), without and with a whole core hole. Its electron leaves the cell, the valence electrons relax, and the atoms and the other core electrons are held. The hole has no spin, and there is no spin–orbit coupling. Such an energy holds a constant of the PAW file, so only its shift is given, from a reference in the same supercell. Our own code aligns each cell with the perfect one by its far atoms' core levels, and takes out the potential of a charged defect's images, as Kumagai and Oba's point charges (Phys. Rev. B 89, 195205) in the crystal's calculated static permittivity. Bader charges are from critic2, with the smooth valence density summed in the whole density's basins, so they can differ from all-electron ones. The warm-ups start from neutral atoms' density, which in a charged cell draws a harmless warning from VASP's mixer (BRMIX).", "definitions": "A positive shift is to a higher binding energy. It's that between two peaks of one sample, with one Fermi level, in the limit of few defects. A defect that moves the Fermi level also moves all the peaks together, which isn't counted. A charged defect's own potential is counted, with no screening by free carriers or by a nearby defect of the other sign. The initial-state part is from the Kohn–Sham core level in the ground state, and the screening part is the rest, which is negative where the electrons screen the hole better than at the reference. The final state is the one that an SCF with a closed shell reached, and there are no satellites, widths or intensities. Few atoms lie beside a dilute defect, so a shift doesn't show that its peak could be seen. A small v is a vacancy.", "lab_check": "This method missed its lab check, whose mark was a mean miss of 25%. On 36 shifts of a host's atom with one or two known bonds changed, r²SCAN's mean miss was 0.63 eV, or 56% of the measured shifts' mean size (59% in HSE06 and 52% in PBEsol). Of the 34 that were measured at 0.3 eV or more, it gave 33 the right sign and 1 almost no shift, but it gave the smaller shift of Si–H in silicon the wrong sign. All are lines of O, C, Si, Ge or As, so no metal's line was checked, and none was measured at a lone defect in a bulk crystal. They are of the same bond at a surface, at an interface or in a film, where its strain, screening and charge differ. Our shift was too large in 13 of the 14 where our defect was charged (mostly O–H), and too small in 15 of the 22 where it was neutral. On 6 shifts between two forms of a guest, mostly in heavily doped or implanted samples, r²SCAN's mean miss was 2.55 eV (89%), with every sign right. Most of that miss is from two shifts in SiO₂ between forms of opposite charge, which it made about 2.5 times too large.", "known_error": "In our tests in r²SCAN, a cell about twice as large moved 35 shifts at 16 charged defects by a mean 0.02 eV (1.5% of their mean size) and at most 0.08, and 12 shifts at 6 neutral ones by a mean 0.04 eV (6%) and at most 0.15, at a deep defect in silicon. A cutoff of 600 eV with harder PAW files for the light elements moved 20 shifts by a mean 0.01 eV (0.7%). Like atoms' core levels in the perfect cells differ by up to 0.04 eV, and mostly by under 0.01, so a shift of under 0.1 eV means little. Searching 47 defects again, with three times the random moves, found a state that was over 0.1 eV lower at 5 of their 154 stable charges (3%), all in oxides.", "notes": ["Y's own line isn't given, as this defect is the reference for Y's other forms in this crystal.", "With one k-point, atoms that should be alike beside a deep defect in silicon can differ in their places and shifts, and the most shifted of them is the one given. This host's narrow gap probably gives it the same error.", "This PAW file for As freezes the shallow 3d shell that holds the hole, which can put its shifts off, above all beside O or F. "], "lines": [{"line": "As 3d", "atom": "As5", "which": "the As whose bonds the defect changes most, or one of several such, which is on or near a site of its own, 2.7 Å from the nearest part of the defect", "neighbours_in_r²SCAN": "1 Ga at 2.44 Å, 2 In at 2.61 Å and 1 Y at 2.75 Å", "Bader_charge_in_r²SCAN_e": -0.98, "against": "the line of As in the perfect crystal", "shift_eV": {"r²SCAN": -0.35, "HSE06": -0.35, "PBEsol": -0.33}, "agreement_between_methods": "The three methods agree on the sign. They span 0.02 eV, or 6% of their mean size.", "parts_in_r²SCAN_eV": {"initial_state": -0.46, "screening": 0.11}, "alignment_and_images_included_in_r²SCAN_eV": 0.01, "reference_sites_in_r²SCAN": [{"neighbours": "2 Ga at 2.48 Å and 2 In at 2.63 Å", "Bader_charge_e": -0.69}]}, {"line": "Ga 2p", "atom": "Ga16", "which": "of the Ga at and around the defect, the one with the largest initial-state shift, which is on or near a site of its own, 4.3 Å from the nearest part of the defect", "neighbours_in_r²SCAN": "4 As at 2.43 to 2.49 Å", "Bader_charge_in_r²SCAN_e": 0.68, "against": "the line of Ga in the perfect crystal", "shift_eV": {"r²SCAN": -0.03, "HSE06": -0.03, "PBEsol": -0.03}, "agreement_between_methods": "The three methods agree that it's within 0.1 eV of zero. They span 0.00 eV.", "parts_in_r²SCAN_eV": {"initial_state": -0.02, "screening": -0.01}, "alignment_and_images_included_in_r²SCAN_eV": 0.02, "reference_sites_in_r²SCAN": [{"neighbours": "4 As at 2.48 Å", "Bader_charge_e": 0.68}]}], "structure_in_r²SCAN": {"shape": "One Y lies on a 4-fold site of Ga, with 4 As at 2.74 to 2.75 Å.", "largest_force_eV_per_Å": 0.02, "triplet_above_the_closed_shell_at_this_structure_and_k_point_eV": 1.2, "nearest_and_most_shifted_atoms": {"columns": "atom, x, y and z (Å from the defect's middle), Bader charge (e), and initial-state shift (eV; As 3d, Ga 2p and In 3d) from its own site in the perfect crystal, or for one of the defect's own atoms from its reference. The initial-state shifts of Ga and In are rough here, with the d shell frozen, which has moved them by up to 0.6 eV, or more than their size", "rows": ["Y1 0.000 0.000 0.000 +1.79 –", "As2 -2.318 0.022 -1.467 -0.98 -0.45", "As3 0.001 -2.308 1.484 -0.98 -0.45", "As4 2.320 0.021 -1.468 -0.98 -0.45", "As5 0.003 2.320 1.472 -0.98 -0.46", "In6 -2.117 -2.091 -2.992 +0.70 +0.01", "In7 2.121 -2.092 -2.993 +0.70 +0.01", "In8 -2.110 -2.101 3.007 +0.70 +0.01", "In9 2.113 -2.102 3.006 +0.70 +0.01", "In10 -2.116 2.129 -2.994 +0.70 +0.00", "In11 2.121 2.130 -2.994 +0.70 +0.00", "In12 -2.106 2.136 3.004 +0.70 +0.01", "In13 2.111 2.136 3.003 +0.70 +0.01", "Ga14 0.002 -4.258 0.023 +0.69 -0.07", "Ga15 -4.268 0.013 -0.009 +0.68 -0.08", "Ga16 4.270 0.014 -0.010 +0.68 -0.08", "Ga17 0.003 4.278 0.023 +0.69 -0.08"]}, "primitive_cell_Å": ["4.1530 0.0000 0.0000", "0.0000 4.1530 0.0000", "0.0000 0.0000 5.9224"], "supercell_matrix": [[3, -3, 0], [3, 3, 0], [0, 0, 3]], "nearest_image_Å": 17.6}, "run_times": ["r²SCAN relaxation in VASP, with core levels and a triplet's single point (216 atoms): 1,380 s on 16 vCPUs (Intel Xeon).", "r²SCAN relaxation of the perfect cell in VASP, with core levels (216 atoms): 1,506 s on 16 vCPUs (AMD EPYC).", "r²SCAN single point in VASP, and its Bader charges in critic2, 2 runs (216 atoms): 931 to 1,013 s each on 16 vCPUs (AMD EPYC, Intel Xeon).", "r²SCAN single points without a core hole and with each, in VASP, from a semilocal warm-up, 4 runs (216 atoms): 770 to 1,642 s each on 16 vCPUs (AMD EPYC).", "HSE06 single point without a core hole, in VASP, from a semilocal warm-up, 4 runs (216 atoms): 3,005 to 3,449 s each on 16 vCPUs (AMD EPYC, Intel Xeon).", "HSE06 single point with a core hole, in VASP, from a semilocal warm-up, 4 runs (216 atoms): 2,439 to 3,336 s each on 16 vCPUs (AMD EPYC, Intel Xeon).", "PBEsol single points without a core hole and with each, in VASP, from a semilocal warm-up, 4 runs (216 atoms): 581 to 1,661 s each on 16 vCPUs (AMD EPYC).", "PBEsol single point without a core hole, in VASP, from a semilocal warm-up (216 atoms): 262 s on 16 vCPUs (AMD EPYC)."]}